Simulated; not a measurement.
{"formula": "K3BiOs2O9", "space_group": "P-3m1", "property": "orbital make-up of the electronic states", "method": {"name": "r²SCAN, with Löwdin's projections of the states", "program": "our DFT code", "known_error": "In our tests on 61 crystals, our DFT code and VASP agreed within 0.05 eV on a centre and 1 point on a share nine times in ten, but another choice of orbitals often changes a share by 10 to 60% of itself, and typically moves a centre by 0.1 eV, or by 0.3 for an early metal's d and 0.7 for a metal's p."}, "notes": ["Our DFT code projects the states on free atoms' orbitals, made orthogonal by Löwdin's method, and our own script averages over energy, so counts and shares are approximate.", "A shell's centre is the mean energy of the middle 80% of its filled states, over all its element's atoms, and its marks are the means around their 10% and 90% points. Its count includes its share of the bonds, so a formally empty shell has one too.", "What a shell has below the lowest energy that is counted, as in the 2s bands of N, O and F, is left out, so its count can be short.", "Energies are from the Fermi level, and states are counted down to −12 eV, or −17 for K 3p and Bi 6s. A shell may have gaps between its marks, so its centre is a mean and needn't be a level. Weight in a distant band can pull a mark far out, and the centre too.", "Densities of states are of both spins, and are converged to about 5%, except beside narrow peaks and in dips. Those at the Fermi level are averaged over about 0.1 eV, so beside a steep edge they take in its tail.", "The empty d shell of K isn't projected on, though those of Ca, Sr and Ba are. So the other atoms' figures take in part of that weight, and can read up to about a fifth higher than they would beside one of those three.", "The rest of the states lies in shells that aren't named, such as most elements' outer s, or in no orbital, as between the atoms. Most metals' empty p shells aren't projected on, so their neighbours' counts and shares take in part of that weight.", "These states are calculated without spin–orbit coupling, which would split Bi 6p and Os 5d.", "The remaining notes are on the crystal's structure and ground state.", "Without a U, r²SCAN can turn an insulating oxide or halide with moments into a metal.", "The magnetic orders were compared without spin–orbit coupling, which is strong on Os, and can change which is lowest.", "r²SCAN can give a metal moments that are too large, or that the real one lacks, and can choose the wrong order."], "structure": {"cell": {"a": 5.722, "c": 7.176}, "sites": [["K", "1a", 0, 0, 0], ["K", "2d", "1/3", "2/3", 0.3337], ["Bi", "1b", 0, 0, 0.5], ["Os", "2d", "1/3", "2/3", 0.852], ["O", "3e", 0.5, 0, 0], ["O", "6i", 0.1803, 0.8197, 0.6991]], "relaxed_in": "r²SCAN", "starting_structure": "a calculated one from the Alexandria database"}, "values": {"filled_shells": {"K 3p": {"electrons_per_atom": 6.0, "centre_eV": -12.9, "lower_mark_eV": -13.1, "upper_mark_eV": -12.6}, "Bi 6s": {"electrons_per_atom": 1.7, "centre_eV": -8.53, "lower_mark_eV": -11.0, "upper_mark_eV": -1.7}, "Bi 6p": {"electrons_per_atom": 1.1, "centre_eV": -5.65, "lower_mark_eV": -8.0, "upper_mark_eV": -2.5}, "Os 5d": {"electrons_per_atom": 5.1, "centre_eV": -5.32, "lower_mark_eV": -7.9, "upper_mark_eV": -0.4}, "O 2p": {"electrons_per_atom": 4.9, "centre_eV": -3.81, "lower_mark_eV": -7.2, "upper_mark_eV": -1.7}}, "states_at_the_fermi_level_per_eV_per_atom": 0.34, "mean_states_per_eV_per_atom_in_ranges_from_the_fermi_level": {"−1.5 to 0 eV": 0.2, "−0.3 to 0 eV": 0.34, "0 to 0.3 eV": 0.33, "0 to 1.5 eV": 0.36}, "shares_at_the_fermi_level_percent": {"O 2p": 48, "Os 5d": 47, "Bi 6p": 1, "the rest": 3}, "states_at_the_fermi_level_per_eV_per_atom_of_its_element": {"Bi 6s": 0.002, "Bi 6p": 0.072, "Os 5d": 1.2, "O 2p": 0.27}}, "ground_state": {"method": "r²SCAN", "program": "our DFT code", "energy_above_hull_meV_per_atom": 57, "magnetic_order": "antiferromagnetic"}, "notes_on_the_results": {"notes": ["Within 1.5 eV of the Fermi level the density of states, per eV and atom and averaged over about 0.1 eV, is highest (1.26) at +1.00 eV. It stays above half of that from +0.83 to +1.08 eV. Within 1.5 eV of the Fermi level it is lowest (0.000) at the upper end of that range."]}, "run_times": {"this_property": ["Our DFT code, r²SCAN single point with density of states (30 atoms, 147 k-points, 845-point k-mesh for the density of states, spin-polarised): 75 s on 16 vCPUs (Intel Xeon)."]}}